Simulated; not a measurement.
{"formula": "Ag2SnF6", "space_group": "P2_1/c", "property": "Mössbauer parameters", "of": {"nucleus": "119Sn"}, "method": {"name": "r²SCAN", "program": "dft", "known_error": "In our tests its isomer shifts missed 27 measured ones by 0.12 mm/s on average, and its splittings were typically a quarter off, and too large for tin(II)."}, "notes": ["The parameters are for atoms at rest. Velocities are for the γ ray of 23.87 keV. The splitting has the sign of eQVzz, for the excited level's tabulated quadrupole moment Q of −132 mb (Stone, IAEA, INDC(NDS)-0833, 2021).", "The isomer shift is against CaSnO₃ or SnO₂, from the density at the nucleus by a straight line that is fitted to the measured shifts of 27 sites. How well it ranks similar crystals hasn't been tested.", "Spin–orbit coupling is left out, which can move the gradients at and beside Sn. In our tests it moved some heavy elements' by next to nothing, and Bi's in Bi₂Se₃ by over half.", "The remaining notes are on the crystal's structure and ground state.", "r²SCAN puts Cu's and Ag's filled d levels too high, so such a compound's gap is typically 1 to 2 eV too narrow, and can close."], "caution": "The crystal's structure or ground state is in some doubt; see the notes after the results.", "values": {"sites": {"Sn": {"isomer_shift_mm_per_s": -0.22, "quadrupole_splitting_mm_per_s": -0.21, "Vzz_1e21_V_per_m2": 2.52, "asymmetry": 0.24, "Vzz_axis": "at 82° to its shortest bond (to F)"}}}, "structure": {"cell": {"a": 5.935, "b": 5.987, "c": 9.616, "beta": 119.24}, "sites": [["Ag", "4e", 0.3228, 0.0716, 0.7737], ["Sn", "2a", 0, 0, 0], ["F", "4e", 0.0395, 0.0977, 0.2067], ["F", "4e", 0.2439, 0.7502, 0.1053], ["F", "4e", 0.3043, 0.1836, 0.0414]], "relaxed_in": "r²SCAN", "starting_structure": "a calculated one from the Open Quantum Materials Database"}, "ground_state": {"method": "r²SCAN", "program": "dft", "energy_above_hull_meV_per_atom": 23, "magnetic_order": "none"}, "notes_on_the_results": {"notes": ["By Löwdin's projections, Sn's valence shell holds 0.73 s and 1.24 p electrons, of which the p orbital along the axis of Vzz holds 0.40 electrons, and the two across it 0.42 each on average. These counts move charge from anions to cations, so they compare only between sites with like neighbours, and to about 0.03 electron. In our tests an imbalance of under 0.2 electron followed the gradient poorly. In a few test crystals an s electron was worth about +3.6 mm/s of shift, and a p electron −0.4.", "The remaining notes are on the crystal's structure and ground state.", "The crystal's relaxation moved far from the starting structure.", "The crystal lies 23 meV per atom above another structure of this formula, one from our own calculations in space group C2/m."]}, "run_times": {"this_property": ["r²SCAN single point with electric field gradients (18 atoms, 150 k-points): 11 s on 16 vCPUs (AMD EPYC).", "r²SCAN single point (18 atoms, 150 k-points): 14 s on 16 vCPUs (AMD EPYC).", "Together these used 6.7 vCPU-minutes."]}}